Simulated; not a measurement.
{"formula": "LiCl", "space_group": "Fm-3m", "property": "the optical frequencies, with the atoms that move in each", "method": {"name": "lattice dynamics at Γ, starting from the crystal as relaxed in r²SCAN0", "program": "our DFT code", "run_in": "r²SCAN0", "as_run": ["Our DFT code calculated the vibrations at Γ by perturbation theory in r²SCAN0, for the relaxed crystal."], "in_general": "The harmonic frequencies at the zone centre of the primitive cell are calculated in the ground state's own method and magnetic order, for a metal or an insulator. They leave out the longitudinal shift, anharmonicity and the rest of the zone, so they can't show that a crystal is stable. Against 15 or more crystals' measurements, r²SCAN's and HSE06's highest frequency was typically 2 or 3% off, more if soft. Our DFT code gives the force constants, or VASP the forces on displaced atoms, from which our own scripts take them. The scripts impose the crystal's symmetry and the acoustic sum rule, and find the modes."}, "notes": ["Our DFT code calculated the vibrations at Γ by perturbation theory in r²SCAN0, for the relaxed crystal."], "values": {"lowest_optical_vibration_at_Γ_in_cm⁻¹": 194, "highest_vibration_at_Γ_without_the_longitudinal_shift_in_cm⁻¹": 194}, "structure": {"cell": {"a": 5.093}, "sites": [["Li", "4a", 0, 0, 0], ["Cl", "4b", 0.5, 0.5, 0.5]], "relaxed_in": "r²SCAN0", "starting_structure": "a measured one from the Crystallography Open Database"}, "notes_on_the_results": {"notes": ["Optical vibrations at Γ in cm⁻¹: 194 (×3). Its kinetic energy is 84% Li and 16% Cl. In a polar crystal these are the transverse frequencies.", "Each element's frequency in cm⁻¹, if one of its atoms moved in every primitive cell, all in step, with the other atoms held, as a root mean square over sites and directions: Li 178 and Cl 79. That leaves out the forces between an atom and its own copies, the nearest 3.6 Å away, so an atom that moved alone could be far faster. The root mean square of all the frequencies at Γ, with the three acoustic ones as zero, is 137 cm⁻¹."]}, "run_times": {"this_calculation": ["Our DFT code, r²SCAN0 DFPT Γ-point phonons with their ground state (2 atoms, 7×7×7 k-mesh): 1.9 min on 16 vCPUs (Intel Xeon)."]}}